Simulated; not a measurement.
{"formula": "Th5Sc3", "space_group": "P4/mmm", "property": "relaxed structure and formation energy", "method": {"name": "r²SCAN", "program": "our DFT code", "known_error": "On alloys and other crystals with few anions or none in our tests, it missed measured formation enthalpies by 0.05 eV per atom and volumes by 1.5% on average. Its competing phases and elements may have used any of our builds. Put on one zero, their energies agreed within 0.13 meV per atom in nine of ten, but about one magnetic run in fifty ended in another state."}, "notes": ["A learned potential took the relaxation's first steps, and DFT finished it. No distortion of lower symmetry was looked for, except any that an order of spins or orbitals brings, so the crystal may be unstable against one.", "The values with spin–orbit coupling rest on a further run, with no atom moved. All the others leave it out. In our tests on ThN and ThTe, the coupling raised the formation energy by 0.01 eV per atom in our DFT code, but by 0.06 and 0.03 in VASP.", "The hull is built from a list of measured and predicted phases of these elements, in the same method. Most of those were relaxed by a learned potential and then loosely by DFT, which in a few left the potential's cell as it was.", "In our tests the cohesive energies of 22 transition metals missed by 0.4 eV per atom on average, and a compound carries its elements' errors in proportion.", "In our tests the cohesive energies of Th to Cm missed by up to 1 eV per atom.", "The states at the Fermi level are averaged over about 0.1 eV.", "A label such as Th1 counts that element's sites, in the structure's order.", "The formation energy is relative to fcc Th and hcp Sc (ferromagnetic in r²SCAN, unlike the real metal; the moments lower that metal by about 40 meV per Sc atom).", "Our list of phases has no other structure of this formula, so none was compared.", "Thorium has no stable isotope, so this crystal is radioactive."], "values": {"formation_energy_eV_per_atom": 0.05, "energy_above_hull_meV_per_atom": 50, "cohesive_energy_eV_per_atom": 5.17, "band_gap_eV": 0.0, "states_at_fermi_level_per_eV_per_atom": 1.28, "unenhanced_sommerfeld_coefficient_mJ_per_K2_per_mol_of_atoms": 3.01, "density_g_per_cm3": 9.07, "volume_Å3_per_atom": 29.64, "magnetic_order": "none", "formation_energy_with_spin_orbit_eV_per_atom": 0.038, "band_gap_with_spin_orbit_eV": 0.0, "states_at_fermi_level_with_spin_orbit_per_eV_per_atom": 1.27, "dimensions_of_bonding": 3, "is_polar": false, "nearest_neighbours_Å": {"Th–Sc": 3.4}, "neighbours": {"Th1": "8 Sc at 3.40 Å and 4 Th at 3.49 Å [cuboctahedron]", "Th2": "4 Sc at 3.45 Å and 8 Th (4 at 3.49 and 4 at 3.56 Å) [cuboctahedron]", "Th3": "4 Sc at 3.45 Å and 8 Th (4 at 3.49 and 4 at 3.56 Å) [cuboctahedron]", "Sc1": "8 Th at 3.45 Å and 4 Sc at 3.49 Å [cuboctahedron]", "Sc2": "8 Th (4 at 3.40 and 4 at 3.45 Å) and 4 Sc at 3.49 Å [cuboctahedron]"}, "lowest_mixture_of_other_formulas": [{"formula": "Th", "share_of_atoms": 0.625}, {"formula": "Sc", "share_of_atoms": 0.375}], "energy_above_that_mixture_meV_per_atom": 50}, "structure": {"cell": {"a": 3.492, "c": 19.445}, "sites": [["Th", "1a", 0, 0, 0], ["Th", "2g", 0, 0, 0.2442], ["Th", "2h", 0.5, 0.5, 0.3761], ["Sc", "1b", 0, 0, 0.5], ["Sc", "2h", 0.5, 0.5, 0.1202]], "relaxed_in": "r²SCAN", "before_relaxation": {"source": "a calculated one from the Alexandria database", "space_group": "P4/mmm", "cell": {"a": 3.506, "c": 19.186}, "sites": [["Th", "1a", 0, 0, 0], ["Th", "2g", 0, 0, 0.2446], ["Th", "2h", 0.5, 0.5, 0.3756], ["Sc", "1b", 0, 0, 0.5], ["Sc", "2h", 0.5, 0.5, 0.1201]]}}, "notes_on_the_results": {"notes": ["The relaxed crystal is itself among the listed phases, one from Alexandria.", "No lower state came from starting with parallel or opposed spins. The first, coarse run had moments, which died in the relaxation."]}, "run_times": {"relaxation_and_ground_state": ["The learned potential PET-MAD, first guess at the structure, which DFT may not use (8 atoms): 9 s on 4 vCPUs (Intel Xeon).", "Our DFT code, r²SCAN single point, 14 runs: from 7 s (8 atoms, 162 k-points, light settings) to 2.0 min (16 atoms, 64 k-points, spin-polarised, light settings) on 4 vCPUs, summing to 9.1 min.", "Our DFT code, r²SCAN single point, 2 runs (16 atoms, 64 k-points, spin-polarised, light settings): 22 to 36 s each on 16 vCPUs (Intel Xeon).", "Our DFT code, r²SCAN single point (8 atoms, 128 k-points, spin-polarised, light settings): 4 s on one H100 GPU.", "Our DFT code, r²SCAN relaxation (8 atoms, 162 k-points, spin-polarised, 8 steps): 49 s on 16 vCPUs (AMD EPYC).", "Our DFT code, r²SCAN relaxation (8 atoms, 162 k-points, spin-polarised, 8 steps): 73 s on 4 vCPUs (Intel Xeon 6975P-C).", "Our DFT code, r²SCAN single point with band energies (8 atoms, 196 k-points, bands at 120 k-points): 46 s on 4 vCPUs (AMD EPYC).", "Our DFT code, r²SCAN single point with density of states (8 atoms, 98 k-points, 784-point k-mesh for the density of states): 17 s on 4 vCPUs (Intel Xeon 6975P-C).", "Our DFT code, r²SCAN+SOC single point with density of states (8 atoms, 98 k-points, 784-point k-mesh for the density of states): 90 s on 4 vCPUs (AMD EPYC).", "Together these used 80 vCPU-minutes and 4 s of an H100."]}}